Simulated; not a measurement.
{"formula": "Mg8Ir2Pd", "space_group": "Immm", "property": "electric field gradients and quadrupole couplings", "method": {"name": "r²SCAN", "program": "dft", "known_error": "These runs use's own PAW data, which differ from the ground state's."}, "notes": ["The gradients are for atoms at rest. Vzz is the tensor's principal value of largest size. A coupling is the size of eQVzz/h, for the isotope's tabulated quadrupole moment Q (Stone, IAEA, INDC(NDS)-0833, 2021). A site's number counts its element's sites in the structure's order.", "Spin–orbit coupling is left out, which can move the gradients at and beside Ir. In our tests it moved some heavy elements' by next to nothing, and Bi's in Bi₂Se₃ by over half."], "caution": "Some of these results are doubtful; see the notes after them.", "structure": {"cell": {"a": 4.377, "b": 7.052, "c": 12.696}, "sites": [["Mg", "4g", 0, 0.3072, 0], ["Mg", "4i", 0, 0, 0.1526], ["Mg", "8l", 0, 0.2192, 0.3419], ["Ir", "4j", 0.5, 0, 0.311], ["Pd", "2b", 0, 0.5, 0.5]], "relaxed_in": "r²SCAN", "starting_structure": "a calculated one from the Alexandria database"}, "values": {"sites": {"Mg1": {"Vzz_1e21_V_per_m2": -1.81, "asymmetry": 0.8, "isotope": "25Mg", "quadrupole_coupling_size_MHz": 8.71, "highest_NQR_line_MHz": 2.38}, "Mg2": {"Vzz_1e21_V_per_m2": 1.37, "asymmetry": 0.27, "isotope": "25Mg", "quadrupole_coupling_size_MHz": 6.6, "highest_NQR_line_MHz": 1.95}, "Mg3": {"Vzz_1e21_V_per_m2": 1.03, "asymmetry": 0.09, "isotope": "25Mg", "quadrupole_coupling_size_MHz": 4.96, "highest_NQR_line_MHz": 1.49}, "Ir": {"Vzz_1e21_V_per_m2": -4.92, "asymmetry": 0.6, "Vzz_axis": "along c", "isotope": "191Ir", "quadrupole_coupling_size_MHz": 97.1, "highest_NQR_line_MHz": 51.4}, "Pd": {"Vzz_1e21_V_per_m2": null}}}, "ground_state": {"method": "r²SCAN", "program": "dft", "energy_above_hull_meV_per_atom": 43, "magnetic_order": "none"}, "notes_on_the_results": {"notes": ["In 10²¹ V/m², Vzz comes out as +1.22 (asymmetry 0.17) at Pd. That isn't given as a value, since it changes much with the k-points.", "By Löwdin's projections in the DFT code, Ir's d orbitals hold 8.86 electrons, and dxy + dx²−y² − (dxz + dyz)/2 − dz² is −0.01, with z along the axis of Vzz. These counts move charge from anions to cations, so they compare only between sites with like neighbours, and to about 0.03 electron. A positive imbalance makes Vzz more positive, but uneven p orbitals, which aren't counted, often outweigh it.", "The gradient at Ir is less sure than the known error says.", "At Mg1, Mg2 and Mg3, a coarser mesh of k-points may change the gradient by up to a quarter, or by 0.04 × 10²¹ V/m² where it is small.", "Where the asymmetry is near 1, Vzz's sign and axis say little.", "The remaining notes are on the crystal's structure and ground state.", "The crystal's relaxation moved far from the starting structure.", "The crystal's relaxation began in space group C2/m with 11 atoms in the primitive cell, and ended within 0.03 Å of the higher symmetry of space group Immm."]}, "run_times": {"this_property": ["r²SCAN single point with electric field gradients (11 atoms, 1,080 k-points): 46 s on 4 vCPUs (Intel Xeon).", "r²SCAN single point with electric field gradients on a coarser k-mesh as a check (11 atoms, 480 k-points): 51 s on 4 vCPUs (Intel Xeon).", "r²SCAN single point (11 atoms, 480 k-points): 37 s on 4 vCPUs (AMD EPYC).", "Together these used 8.9 vCPU-minutes."]}}